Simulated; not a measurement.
{"material": "amorphous Ge₃₁Se₅₂Te₁₇", "nominal_atomic_percent": {"Ge": 31.0, "Se": 52.0, "Te": 17.0}, "how_its_cells_were_made": "A learned potential (a NEP) cooled 6 melts of about 100 atoms (starting temperature 1200 K) at 0.7 K/ps, under 0.3 GPa, and another, PET-MAD, annealed them. VASP, in r²SCAN+rVV10 without spin, then relaxed each glass's atoms and volume at 0 K. The melts were cooled under a load, which was chosen to bring six trial glasses near their measured densities. So fast a quench leaves more disorder than a real glass has, and the composition may really crystallise or unmix.", "cell": "Number 6 of 6. One cell's values scatter about the glass's.", "atoms_in_the_cell": {"Ge": 31, "Se": 52, "Te": 17}, "structure": {"method": "A learned potential's quench, last relaxed in r²SCAN+rVV10 by our DFT code.", "cubic_cell_side_angstrom": 14.732, "positions_angstrom": {"Ge": [[4.31, 1.19, 13.2], [9.72, 3.68, 6.96], [10.4, 10.24, 10.62], [1.65, 8.98, 12.3], [3.68, 13.22, 11.2], [8.21, 10.29, 7.56], [0.41, 13.94, 1.73], [1.29, 1.74, 9.2], [7.07, 3.18, 14.05], [12.78, 5.29, 1.13], [0.85, 4.8, 3.18], [4.98, 0.77, 6.78], [5.43, 12.31, 8.88], [9.76, 5.46, 14.71], [10.22, 7.0, 8.85], [12.87, 0.29, 13.91], [10.42, 0.78, 5.84], [6.93, 9.22, 1.27], [1.95, 11.52, 4.06], [1.51, 6.2, 5.8], [12.42, 12.79, 2.02], [13.38, 10.35, 12.79], [0.04, 9.46, 5.53], [10.01, 7.53, 1.26], [9.0, 10.35, 14.08], [13.34, 0.52, 10.36], [3.85, 4.09, 8.52], [10.19, 12.62, 4.75], [3.83, 6.45, 11.16], [2.51, 2.55, 5.28], [9.82, 3.47, 1.5]], "Se": [[3.06, 4.21, 10.73], [2.65, 0.42, 6.29], [2.22, 7.9, 10.25], [0.03, 14.47, 8.65], [0.9, 2.44, 3.57], [8.34, 3.23, 3.37], [9.49, 14.69, 3.79], [5.25, 2.18, 8.64], [14.51, 8.11, 13.35], [11.92, 5.67, 13.69], [4.17, 6.68, 13.46], [8.64, 1.57, 7.21], [14.41, 2.58, 10.8], [8.27, 7.99, 2.81], [0.47, 11.76, 5.94], [7.44, 8.57, 13.76], [11.14, 0.81, 9.55], [2.52, 13.38, 2.63], [14.13, 5.72, 4.85], [8.09, 5.12, 13.09], [11.1, 14.03, 0.5], [9.47, 8.06, 10.86], [6.2, 2.19, 12.12], [4.66, 8.94, 1.89], [11.24, 11.14, 3.2], [0.86, 11.13, 11.7], [11.02, 9.35, 0.07], [6.33, 13.61, 7.08], [2.88, 5.91, 3.86], [4.63, 3.46, 4.66], [5.46, 3.43, 1.07], [0.27, 0.98, 0.17], [1.6, 8.23, 6.95], [13.35, 13.62, 12.08], [13.57, 14.26, 3.49], [6.04, 13.11, 11.03], [8.68, 1.73, 0.3], [9.81, 11.54, 8.7], [5.96, 6.56, 10.08], [5.82, 1.42, 4.68], [14.23, 11.99, 0.7], [12.7, 10.21, 10.38], [3.07, 12.33, 9.07], [11.83, 2.28, 13.1], [9.46, 11.73, 12.25], [1.74, 4.05, 7.17], [2.72, 0.67, 11.48], [7.78, 11.47, 1.07], [11.82, 6.86, 2.67], [11.5, 13.5, 6.51], [0.42, 5.55, 0.99], [6.06, 10.04, 8.53]], "Te": [[12.7, 7.03, 8.03], [12.26, 8.94, 6.04], [2.85, 12.32, 13.51], [3.99, 9.32, 13.41], [5.19, 13.81, 14.4], [12.29, 2.89, 1.97], [10.0, 1.07, 11.85], [5.07, 6.24, 7.74], [3.25, 3.11, 14.59], [11.98, 2.82, 5.99], [4.97, 8.81, 4.46], [9.63, 4.56, 9.4], [0.87, 9.37, 3.06], [8.92, 7.92, 6.8], [8.07, 11.18, 5.13], [8.47, 5.09, 5.1], [4.4, 11.41, 4.97]]}}, "density": {"method": "The volume that VASP's r²SCAN+rVV10 gave after the learned potential's quench.", "known_error": "It was about 4% under the measured density in 32 chalcogenide glasses and films.", "g_per_cm3": 4.43}, "thermal_conductivity": {"method": "Calculated by the harmonic theory of Allen and Feldman, in r²SCAN+rVV10 without spin, by our plane-wave PAW DFT code. That relaxed the cell's atoms again at its volume, to 0.003 eV/Å, and found its force constants by perturbation theory, at 300 eV and Γ. They were interpolated to 4×4×4 wavevectors, with the long-ranged forces of the Born charges. A mode's diffusivity sums its couplings to the others by the heat flux, and we gave that sum's delta function a Gaussian's standard deviation of 0.37 meV, which is four spacings of the lower half of the modes. The modes have Bose–Einstein statistics, and the structure is frozen at every temperature. Anharmonicity, the long free paths of sound waves, any electrons' heat and a film's interfaces are left out.", "known_error": "It usually reads low, and it failed its check on changes. For about 35 chalcogenide glasses and films at room temperature, it gave a median of about 0.75 of the measured value, and 0.6 to 1.15 for eight in ten. Most bulk selenides read about 0.7, as did Ge₂Sb₂Te₅, the best-measured film, while one laboratory's films and two Te-rich glasses mostly read high. It followed the changes among bulk Ge–Ga–Se glasses, but among like tellurides it did worse than assuming none. Other temperatures are unchecked, and many such glasses soften or crystallise below 600 K.", "at_300_k_w_per_m_k": 0.125, "along_x_y_and_z_at_300_k_w_per_m_k": [0.131, 0.129, 0.116], "by_temperature_w_per_m_k": {"100 K": 0.113, "150 K": 0.12, "200 K": 0.123, "250 K": 0.125, "300 K": 0.125, "400 K": 0.126, "500 K": 0.127, "600 K": 0.127}}, "dielectric_response": {"method": "Perturbation theory in r²SCAN+rVV10 by our DFT code, on one shifted k-point, with the ions' part from the harmonic modes at Γ. One soft mode can dominate that part in a cell.", "known_error": "These weren't checked against measurements, and defect levels in a quenched cell's gap can inflate them. In 99 chalcogenide cells the electronic constant was a median 6% above that of a method in VASP, and the static one 9%.", "electronic_dielectric_constant": 7.27, "static_dielectric_constant": 9.81, "mean_born_charges_e": {"Ge": 2.25, "Se": -1.22, "Te": -0.36}}, "run_times": ["r²SCAN+rVV10 relaxation, perturbation theory with a field and Allen–Feldman sums in our DFT code (100 atoms): 1,501 s on 16 vCPUs (AMD EPYC)."]}